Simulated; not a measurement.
{"formula": "LaAg2In", "space_group": "Fm-3m", "property": "plasma frequency and Fermi velocity", "method": {"name": "r²SCAN", "program": "The DFT code and BoltzTraP2 26.3.1", "known_error": "In our tests on 28 metals, its plasma frequencies missed the measured ones by 13% in the median and were mostly too high, most of all in the magnets Fe and FeSn, at 1.7 and 2.6 times the measured."}, "notes": ["BoltzTraP2 interpolated the bands from 1240 irreducible k-points. The sums over the Fermi surface are at 300 K, without spin–orbit coupling. The plasma frequency is Drude's, unscreened. All electrons are taken to have one mean free path λ, which isn't calculated. Correlations that make electrons heavier are left out."], "values": {"plasma_frequency_eV": 4.23, "rms_fermi_velocity_1e5_m_per_s": 6.59, "resistivity_times_mean_free_path_1e-16_ohm_m2": 18.9}, "structure": {"cell": {"a": 7.202}, "sites": [["La", "4a", 0, 0, 0], ["Ag", "8c", 0.25, 0.25, 0.25], ["In", "4b", 0.5, 0.5, 0.5]], "relaxed_in": "r²SCAN", "starting_structure": "a measured one from the Crystallography Open Database"}, "ground_state": {"method": "r²SCAN", "program": "dft", "energy_above_hull_meV_per_atom": 15, "magnetic_order": "none"}, "run_times": {"this_property": ["r²SCAN single point with band energies, 8 runs (4 atoms, 8×8×8 k-mesh): from 7 s (bands at 35 k-points) to 15 s (bands at 320 k-points) on 4 vCPUs (AMD EPYC), summing to 97 s.", "r²SCAN single point with band energies (4 atoms, 8×8×8 k-mesh, bands at 1,240 k-points): 14 s on 16 vCPUs (AMD EPYC).", "BoltzTraP2, band interpolation and Boltzmann transport, 5 runs (4 atoms, 4 bands): from 8 s (35 irreducible k-points) to 32 s (1,240 irreducible k-points) on 4 vCPUs (AMD EPYC), summing to 73 s.", "Together these used 15 vCPU-minutes."]}}